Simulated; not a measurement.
{"material": "Al in Ru", "family": "solutes and basal stacking faults in ruthenium and titanium", "design": {"metal": "Ru", "solute": "Al"}, "subject": "A solute's effect on the basal stacking fault I₂ of an hcp metal", "method": "The DFT code: r²SCAN with PAW at 420 eV and Gaussian smearing of 0.2 eV, extrapolated to none. Periodic stacks of six basal layers of four atoms, with and without the intrinsic fault I₂, have their atoms relaxed in a fixed cell, on a mesh of 17×17×6 k-points in Ru and 15×15×6 in Ti. A solute's volume comes from the stress in a crystal of 96 atoms, which the learned potential PET-OMat (for Ru) or PET-MAD (for Ti) relaxes first. V, Cr, Mn, Fe and Co are given a starting spin. If that potential finds that a rattle lowers any stack with the solute, all four start from its rattled minima, on a coarser mesh.", "check_against_measurements": {"summary": "No measured slope was found for any hcp metal, so the checks are on others. Five solutes' slopes in Cu and Ag were off by 60% of their size, and the ratio between two pure fcc metals' faults by about 30%. A sixth slope, of Mg in Al (Kritzinger 1967), whose measured change is within its own error, was missed by 36 mJ/m² for each at.%. The one hcp metal with a measured fault, Co, came out with the wrong sign (−75 mJ/m², against 27, Korner 1983), and so isn't offered.", "properties": {"slope of the stacking-fault energy": {"bar": "unchecked", "least_change_taken_as_resolved": "20 mJ/m² per at.%"}}}, "limits": "All is at 0 K. The solute takes the place of a metal atom and lies at random, so it doesn't gather at the fault, and whether it would dissolve or precipitate isn't tested. Each solute has six images of itself two bond lengths away in its layer, with their spins parallel, and the slope is that between 0 and 4.2 at.%. A solute with spin starts from one state in each cell, and no lower one is sought.", "values": [{"property": "volume that one dissolved atom adds", "value": 0.662, "unit": "Å³"}, {"property": "stacking-fault energy of the pure metal", "value": 702.062, "unit": "mJ/m²"}, {"property": "slope of the stacking-fault energy", "value": -33.702, "unit": "mJ/m² per at.%"}], "report": "Ru is hcp here, with a = 2.704 Å, c = 4.262 Å and a bulk modulus of 339 GPa.\nIn the grain, Al (in place of one Ru, 12 neighbours at 2.67–2.72 Å and the next at 3.78) changes the volume by +0.66 Å³, or +5% of one Ru atom's. The learned potential PET-OMat relaxed that cell, and r²SCAN relaxed it further.\nAt 0 K, the intrinsic stacking fault of pure Ru costs 702.1 mJ/m². With Al as a quarter of the first, second or third layer from the fault, it costs 486.8, 528.8 or 669.3. Their mean, 561.6, stands for a random solution of 4.2 at.%, at that solution's own volume, so each at.% changes the fault's energy by -33.70 mJ/m².", "cells": [{"cell": "clean grain", "k_mesh": [5, 5, 5], "energy_eV": -565507.420461315, "stress_GPa": [[-0.1759, 0.0, -0.0], [0.0, -0.1759, -0.0], [-0.0, -0.0, -0.1115]], "total_site_moment_bohr_magnetons": 0.0, "start_made_by": "the ideal lattice", "start_angstrom": {"symbols": ["Ru", "Ru", "Ru", "Ru", "Ru", "Ru", "Ru", "Ru", "Ru", "Ru", "Ru", "Ru", "Ru", "Ru", "Ru", "Ru", "Ru", "Ru", "Ru", "Ru", "Ru", "Ru", "Ru", "Ru", "Ru", "Ru", "Ru", "Ru", "Ru", "Ru", "Ru", "Ru", "Ru", "Ru", "Ru", "Ru", "Ru", "Ru", "Ru", "Ru", "Ru", "Ru", "Ru", "Ru", "Ru", "Ru", "Ru", "Ru", "Ru", "Ru", "Ru", "Ru", "Ru", "Ru", "Ru", "Ru", "Ru", "Ru", "Ru", "Ru", "Ru", "Ru", "Ru", "Ru", "Ru", "Ru", "Ru", "Ru", "Ru", "Ru", "Ru", "Ru", "Ru", "Ru", "Ru", "Ru", "Ru", "Ru", "Ru", "Ru", "Ru", "Ru", "Ru", "Ru", "Ru", "Ru", "Ru", "Ru", "Ru", "Ru", "Ru", "Ru", "Ru", "Ru", "Ru", "Ru"], "cell": [[10.8148, 0.0, 0.0], [-5.4074, 9.365892, 0.0], [0.0, 0.0, 12.7848]], "positions": [[0.0, 0.0, 0.0], [0.0, 1.560982, 2.1308], [0.0, 0.0, 4.2616], [0.0, 1.560982, 6.3924], [0.0, 0.0, 8.5232], [0.0, 1.560982, 10.654], [-1.35185, 2.341473, 0.0], [-1.35185, 3.902455, 2.1308], [-1.35185, 2.341473, 4.2616], [-1.35185, 3.902455, 6.3924], [-1.35185, 2.341473, 8.5232], [-1.35185, 3.902455, 10.654], [-2.7037, 4.682946, 0.0], [-2.7037, 6.243928, 2.1308], [-2.7037, 4.682946, 4.2616], [-2.7037, 6.243928, 6.3924], [-2.7037, 4.682946, 8.5232], [-2.7037, 6.243928, 10.654], [-4.05555, 7.024419, 0.0], [-4.05555, 8.585401, 2.1308], [-4.05555, 7.024419, 4.2616], [-4.05555, 8.585401, 6.3924], [-4.05555, 7.024419, 8.5232], [-4.05555, 8.585401, 10.654], [2.7037, 0.0, 0.0], [2.7037, 1.560982, 2.1308], [2.7037, 0.0, 4.2616], [2.7037, 1.560982, 6.3924], [2.7037, 0.0, 8.5232], [2.7037, 1.560982, 10.654], [1.35185, 2.341473, 0.0], [1.35185, 3.902455, 2.1308], [1.35185, 2.341473, 4.2616], [1.35185, 3.902455, 6.3924], [1.35185, 2.341473, 8.5232], [1.35185, 3.902455, 10.654], [0.0, 4.682946, 0.0], [0.0, 6.243928, 2.1308], [0.0, 4.682946, 4.2616], [0.0, 6.243928, 6.3924], [0.0, 4.682946, 8.5232], [0.0, 6.243928, 10.654], [-1.35185, 7.024419, 0.0], [-1.35185, 8.585401, 2.1308], [-1.35185, 7.024419, 4.2616], [-1.35185, 8.585401, 6.3924], [-1.35185, 7.024419, 8.5232], [-1.35185, 8.585401, 10.654], [5.4074, 0.0, 0.0], [5.4074, 1.560982, 2.1308], [5.4074, 0.0, 4.2616], [5.4074, 1.560982, 6.3924], [5.4074, 0.0, 8.5232], [5.4074, 1.560982, 10.654], [4.05555, 2.341473, 0.0], [4.05555, 3.902455, 2.1308], [4.05555, 2.341473, 4.2616], [4.05555, 3.902455, 6.3924], [4.05555, 2.341473, 8.5232], [4.05555, 3.902455, 10.654], [2.7037, 4.682946, 0.0], [2.7037, 6.243928, 2.1308], [2.7037, 4.682946, 4.2616], [2.7037, 6.243928, 6.3924], [2.7037, 4.682946, 8.5232], [2.7037, 6.243928, 10.654], [1.35185, 7.024419, 0.0], [1.35185, 8.585401, 2.1308], [1.35185, 7.024419, 4.2616], [1.35185, 8.585401, 6.3924], [1.35185, 7.024419, 8.5232], [1.35185, 8.585401, 10.654], [8.1111, 0.0, 0.0], [8.1111, 1.560982, 2.1308], [8.1111, 0.0, 4.2616], [8.1111, 1.560982, 6.3924], [8.1111, 0.0, 8.5232], [8.1111, 1.560982, 10.654], [6.75925, 2.341473, 0.0], [6.75925, 3.902455, 2.1308], [6.75925, 2.341473, 4.2616], [6.75925, 3.902455, 6.3924], [6.75925, 2.341473, 8.5232], [6.75925, 3.902455, 10.654], [5.4074, 4.682946, 0.0], [5.4074, 6.243928, 2.1308], [5.4074, 4.682946, 4.2616], [5.4074, 6.243928, 6.3924], [5.4074, 4.682946, 8.5232], [5.4074, 6.243928, 10.654], [4.05555, 7.024419, 0.0], [4.05555, 8.585401, 2.1308], [4.05555, 7.024419, 4.2616], [4.05555, 8.585401, 6.3924], [4.05555, 7.024419, 8.5232], [4.05555, 8.585401, 10.654]]}, "relaxed_by_dft_angstrom": {"symbols": ["Ru", "Ru", "Ru", "Ru", "Ru", "Ru", "Ru", "Ru", "Ru", "Ru", "Ru", "Ru", "Ru", "Ru", "Ru", "Ru", "Ru", "Ru", "Ru", "Ru", "Ru", "Ru", "Ru", "Ru", "Ru", "Ru", "Ru", "Ru", "Ru", "Ru", "Ru", "Ru", "Ru", "Ru", "Ru", "Ru", "Ru", "Ru", "Ru", "Ru", "Ru", "Ru", "Ru", "Ru", "Ru", "Ru", "Ru", "Ru", "Ru", "Ru", "Ru", "Ru", "Ru", "Ru", "Ru", "Ru", "Ru", "Ru", "Ru", "Ru", "Ru", "Ru", "Ru", "Ru", "Ru", "Ru", "Ru", "Ru", "Ru", "Ru", "Ru", "Ru", "Ru", "Ru", "Ru", "Ru", "Ru", "Ru", "Ru", "Ru", "Ru", "Ru", "Ru", "Ru", "Ru", "Ru", "Ru", "Ru", "Ru", "Ru", "Ru", "Ru", "Ru", "Ru", "Ru", "Ru"], "cell": [[10.8148, 0.0, 0.0], [-5.4074, 9.365892, 0.0], [0.0, 0.0, 12.7848]], "positions": [[-0.0, -0.0, -0.0], [0.0, 1.560982, 2.1308], [-0.0, -0.0, 4.2616], [0.0, 1.560982, 6.3924], [-0.0, -0.0, 8.5232], [0.0, 1.560982, 10.654], [-1.35185, 2.341473, -0.0], [-1.35185, 3.902455, 2.1308], [-1.35185, 2.341473, 4.2616], [-1.35185, 3.902455, 6.3924], [-1.35185, 2.341473, 8.5232], [-1.35185, 3.902455, 10.654], [-2.7037, 4.682946, -0.0], [-2.7037, 6.243928, 2.1308], [-2.7037, 4.682946, 4.2616], [-2.7037, 6.243928, 6.3924], [-2.7037, 4.682946, 8.5232], [-2.7037, 6.243928, 10.654], [-4.05555, 7.024419, -0.0], [-4.05555, 8.585401, 2.1308], [-4.05555, 7.024419, 4.2616], [-4.05555, 8.585401, 6.3924], [-4.05555, 7.024419, 8.5232], [-4.05555, 8.585401, 10.654], [2.7037, -0.0, -0.0], [2.7037, 1.560982, 2.1308], [2.7037, -0.0, 4.2616], [2.7037, 1.560982, 6.3924], [2.7037, -0.0, 8.5232], [2.7037, 1.560982, 10.654], [1.35185, 2.341473, -0.0], [1.35185, 3.902455, 2.1308], [1.35185, 2.341473, 4.2616], [1.35185, 3.902455, 6.3924], [1.35185, 2.341473, 8.5232], [1.35185, 3.902455, 10.654], [-0.0, 4.682946, -0.0], [0.0, 6.243928, 2.1308], [-0.0, 4.682946, 4.2616], [0.0, 6.243928, 6.3924], [-0.0, 4.682946, 8.5232], [0.0, 6.243928, 10.654], [-1.35185, 7.024419, -0.0], [-1.35185, 8.585401, 2.1308], [-1.35185, 7.024419, 4.2616], [-1.35185, 8.585401, 6.3924], [-1.35185, 7.024419, 8.5232], [-1.35185, 8.585401, 10.654], [5.4074, -0.0, -0.0], [5.4074, 1.560982, 2.1308], [5.4074, -0.0, 4.2616], [5.4074, 1.560982, 6.3924], [5.4074, -0.0, 8.5232], [5.4074, 1.560982, 10.654], [4.05555, 2.341473, -0.0], [4.05555, 3.902455, 2.1308], [4.05555, 2.341473, 4.2616], [4.05555, 3.902455, 6.3924], [4.05555, 2.341473, 8.5232], [4.05555, 3.902455, 10.654], [2.7037, 4.682946, -0.0], [2.7037, 6.243928, 2.1308], [2.7037, 4.682946, 4.2616], [2.7037, 6.243928, 6.3924], [2.7037, 4.682946, 8.5232], [2.7037, 6.243928, 10.654], [1.35185, 7.024419, -0.0], [1.35185, 8.585401, 2.1308], [1.35185, 7.024419, 4.2616], [1.35185, 8.585401, 6.3924], [1.35185, 7.024419, 8.5232], [1.35185, 8.585401, 10.654], [8.1111, -0.0, -0.0], [8.1111, 1.560982, 2.1308], [8.1111, -0.0, 4.2616], [8.1111, 1.560982, 6.3924], [8.1111, -0.0, 8.5232], [8.1111, 1.560982, 10.654], [6.75925, 2.341473, -0.0], [6.75925, 3.902455, 2.1308], [6.75925, 2.341473, 4.2616], [6.75925, 3.902455, 6.3924], [6.75925, 2.341473, 8.5232], [6.75925, 3.902455, 10.654], [5.4074, 4.682946, -0.0], [5.4074, 6.243928, 2.1308], [5.4074, 4.682946, 4.2616], [5.4074, 6.243928, 6.3924], [5.4074, 4.682946, 8.5232], [5.4074, 6.243928, 10.654], [4.05555, 7.024419, -0.0], [4.05555, 8.585401, 2.1308], [4.05555, 7.024419, 4.2616], [4.05555, 8.585401, 6.3924], [4.05555, 7.024419, 8.5232], [4.05555, 8.585401, 10.654]]}}, {"cell": "grain with one Al", "site": "in place of one Ru, 12 neighbours at 2.67–2.72 Å and the next at 3.78", "energy_from_the_grain_eV": 0.0, "k_mesh": [5, 5, 5], "energy_eV": -560157.8658448695, "stress_GPa": [[-0.2266, -0.0, -0.0], [-0.0, -0.2266, -0.0], [-0.0, -0.0, -0.5295]], "total_site_moment_bohr_magnetons": 0.0, "start_made_by": "relaxation in the learned potential PET-OMat", "start_angstrom": {"symbols": ["Al", "Ru", "Ru", "Ru", "Ru", "Ru", "Ru", "Ru", "Ru", "Ru", "Ru", "Ru", "Ru", "Ru", "Ru", "Ru", "Ru", "Ru", "Ru", "Ru", "Ru", "Ru", "Ru", "Ru", "Ru", "Ru", "Ru", "Ru", "Ru", "Ru", "Ru", "Ru", "Ru", "Ru", "Ru", "Ru", "Ru", "Ru", "Ru", "Ru", "Ru", "Ru", "Ru", "Ru", "Ru", "Ru", "Ru", "Ru", "Ru", "Ru", "Ru", "Ru", "Ru", "Ru", "Ru", "Ru", "Ru", "Ru", "Ru", "Ru", "Ru", "Ru", "Ru", "Ru", "Ru", "Ru", "Ru", "Ru", "Ru", "Ru", "Ru", "Ru", "Ru", "Ru", "Ru", "Ru", "Ru", "Ru", "Ru", "Ru", "Ru", "Ru", "Ru", "Ru", "Ru", "Ru", "Ru", "Ru", "Ru", "Ru", "Ru", "Ru", "Ru", "Ru", "Ru", "Ru"], "cell": [[10.8148, 0.0, 0.0], [-5.4074, 9.365892, 0.0], [0.0, 0.0, 12.7848]], "positions": [[0.000944, 0.003896, 0.004883], [0.000944, 1.56683, 2.159338], [0.000944, 0.003896, 4.254645], [0.000944, 1.561904, 6.397283], [0.000944, 0.003896, 8.539921], [0.000944, 1.56683, 10.635228], [-1.37103, 2.357948, 0.004883], [-1.350657, 3.907423, 2.138783], [-1.353598, 2.347087, 4.271946], [-1.351007, 3.908325, 6.397283], [-1.353598, 2.347087, 8.52262], [-1.350657, 3.907423, 10.655783], [-2.699262, 4.688859, 0.004883], [-2.701703, 6.247504, 2.138783], [-2.702843, 4.686792, 4.266542], [-2.701097, 6.24675, 6.397283], [-2.702843, 4.686792, 8.528024], [-2.701703, 6.247504, 10.655783], [-4.053774, 7.004598, 0.004883], [-4.052916, 8.588322, 2.159338], [-4.054464, 7.025125, 4.271946], [-4.057182, 8.590784, 6.397283], [-4.054464, 7.025125, 8.52262], [-4.052916, 8.588322, 10.635228], [2.7256, 0.015035, 0.004883], [2.701528, 1.563079, 2.135383], [2.707478, 0.005369, 4.271946], [2.703454, 1.564191, 6.397283], [2.707478, 0.005369, 8.52262], [2.701528, 1.563079, 10.659183], [1.372918, 2.357948, 0.004883], [1.352545, 3.907423, 2.138783], [1.355486, 2.347087, 4.271946], [1.352895, 3.908325, 6.397283], [1.355486, 2.347087, 8.52262], [1.352545, 3.907423, 10.655783], [0.000944, 4.68458, 0.004883], [0.000944, 6.247824, 2.134735], [0.000944, 4.687805, 4.266034], [0.000944, 6.247824, 6.397283], [0.000944, 4.687805, 8.528533], [0.000944, 6.247824, 10.659831], [-1.352865, 7.029446, 0.004883], [-1.350102, 8.588546, 2.138783], [-1.350072, 7.027834, 4.266034], [-1.349146, 8.588398, 6.397283], [-1.350072, 7.027834, 8.528533], [-1.350102, 8.588546, 10.655783], [5.408344, -0.000138, 0.004883], [5.408344, 1.565199, 2.136812], [5.408344, 0.003997, 4.266542], [5.408344, 1.565256, 6.397283], [5.408344, 0.003997, 8.528024], [5.408344, 1.565199, 10.657754], [4.054459, 2.344194, 0.004883], [4.056771, 3.906191, 2.136812], [4.055058, 2.34454, 4.265679], [4.056821, 3.906163, 6.397283], [4.055058, 2.34454, 8.528887], [4.056771, 3.906191, 10.657754], [2.70115, 4.688859, 0.004883], [2.703592, 6.247504, 2.138783], [2.704731, 4.686792, 4.266542], [2.702986, 6.24675, 6.397283], [2.704731, 4.686792, 8.528024], [2.703592, 6.247504, 10.655783], [1.354753, 7.029446, 0.004883], [1.35199, 8.588546, 2.138783], [1.35196, 7.027834, 4.266034], [1.351035, 8.588398, 6.397283], [1.35196, 7.027834, 8.528533], [1.35199, 8.588546, 10.655783], [8.091089, 0.015035, 0.004883], [8.11516, 1.563079, 2.135383], [8.109211, 0.005369, 4.271946], [8.113234, 1.564191, 6.397283], [8.109211, 0.005369, 8.52262], [8.11516, 1.563079, 10.659183], [6.762229, 2.344194, 0.004883], [6.759917, 3.906191, 2.136812], [6.761631, 2.34454, 4.265679], [6.759867, 3.906163, 6.397283], [6.761631, 2.34454, 8.528887], [6.759917, 3.906191, 10.657754], [5.408344, 4.689192, 0.004883], [5.408344, 6.251422, 2.135383], [5.408344, 4.688501, 4.265679], [5.408344, 6.249198, 6.397283], [5.408344, 4.688501, 8.528887], [5.408344, 6.251422, 10.659183], [4.055663, 7.004598, 0.004883], [4.054804, 8.588322, 2.159338], [4.056353, 7.025125, 4.271946], [4.05907, 8.590784, 6.397283], [4.056353, 7.025125, 8.52262], [4.054804, 8.588322, 10.635228]]}, "relaxed_by_dft_angstrom": {"symbols": ["Al", "Ru", "Ru", "Ru", "Ru", "Ru", "Ru", "Ru", "Ru", "Ru", "Ru", "Ru", "Ru", "Ru", "Ru", "Ru", "Ru", "Ru", "Ru", "Ru", "Ru", "Ru", "Ru", "Ru", "Ru", "Ru", "Ru", "Ru", "Ru", "Ru", "Ru", "Ru", "Ru", "Ru", "Ru", "Ru", "Ru", "Ru", "Ru", "Ru", "Ru", "Ru", "Ru", "Ru", "Ru", "Ru", "Ru", "Ru", "Ru", "Ru", "Ru", "Ru", "Ru", "Ru", "Ru", "Ru", "Ru", "Ru", "Ru", "Ru", "Ru", "Ru", "Ru", "Ru", "Ru", "Ru", "Ru", "Ru", "Ru", "Ru", "Ru", "Ru", "Ru", "Ru", "Ru", "Ru", "Ru", "Ru", "Ru", "Ru", "Ru", "Ru", "Ru", "Ru", "Ru", "Ru", "Ru", "Ru", "Ru", "Ru", "Ru", "Ru", "Ru", "Ru", "Ru", "Ru"], "cell": [[10.8148, 0.0, 0.0], [-5.4074, 9.365892, 0.0], [0.0, 0.0, 12.7848]], "positions": [[0.000944, 0.003896, 0.004883], [0.000944, 1.568454, 2.162944], [0.000944, 0.003896, 4.256868], [0.000944, 1.562965, 6.397283], [0.000944, 0.003896, 8.537698], [0.000944, 1.568454, 10.631622], [-1.368684, 2.357203, 0.004883], [-1.352141, 3.906107, 2.138632], [-1.355413, 2.348224, 4.271494], [-1.352303, 3.908158, 6.397283], [-1.355413, 2.348224, 8.523072], [-1.352141, 3.906107, 10.655934], [-2.700014, 4.688425, 0.004883], [-2.703585, 6.246876, 2.138632], [-2.703486, 4.686421, 4.268765], [-2.701889, 6.245711, 6.397283], [-2.703486, 4.686421, 8.525801], [-2.703585, 6.246876, 10.655934], [-4.053247, 7.007002, 0.004883], [-4.051509, 8.58751, 2.162944], [-4.054387, 7.022985, 4.271494], [-4.056263, 8.590254, 6.397283], [-4.054387, 7.022985, 8.523072], [-4.051509, 8.58751, 10.631622], [2.723781, 0.013376, 0.004883], [2.703054, 1.56396, 2.133664], [2.70937, 0.006372, 4.271494], [2.703236, 1.564065, 6.397283], [2.70937, 0.006372, 8.523072], [2.703054, 1.56396, 10.660902], [1.370572, 2.357203, 0.004883], [1.35403, 3.906107, 2.138632], [1.357301, 2.348224, 4.271494], [1.354191, 3.908158, 6.397283], [1.357301, 2.348224, 8.523072], [1.35403, 3.906107, 10.655934], [0.000944, 4.681918, 0.004883], [0.000944, 6.247824, 2.135512], [0.000944, 4.686972, 4.264694], [0.000944, 6.247824, 6.397283], [0.000944, 4.686972, 8.529872], [0.000944, 6.247824, 10.659054], [-1.355171, 7.030778, 0.004883], [-1.350499, 8.590489, 2.138632], [-1.350793, 7.02825, 4.264694], [-1.348642, 8.589603, 6.397283], [-1.350793, 7.02825, 8.529872], [-1.350499, 8.590489, 10.655934], [5.408344, 0.00073, 0.004883], [5.408344, 1.564369, 2.137676], [5.408344, 0.004739, 4.268765], [5.408344, 1.56546, 6.397283], [5.408344, 0.004739, 8.525801], [5.408344, 1.564369, 10.656891], [4.051881, 2.342706, 0.004883], [4.056053, 3.906606, 2.137676], [4.053584, 2.343689, 4.264467], [4.056998, 3.90606, 6.397283], [4.053584, 2.343689, 8.530099], [4.056053, 3.906606, 10.656891], [2.701902, 4.688425, 0.004883], [2.705473, 6.246876, 2.138632], [2.705374, 4.686421, 4.268765], [2.703777, 6.245711, 6.397283], [2.705374, 4.686421, 8.525801], [2.705473, 6.246876, 10.655934], [1.357059, 7.030778, 0.004883], [1.352388, 8.590489, 2.138632], [1.352681, 7.02825, 4.264694], [1.350531, 8.589603, 6.397283], [1.352681, 7.02825, 8.529872], [1.352388, 8.590489, 10.655934], [8.092907, 0.013376, 0.004883], [8.113635, 1.56396, 2.133664], [8.107318, 0.006372, 4.271494], [8.113452, 1.564065, 6.397283], [8.107318, 0.006372, 8.523072], [8.113635, 1.56396, 10.660902], [6.764807, 2.342706, 0.004883], [6.760635, 3.906606, 2.137676], [6.763105, 2.343689, 4.264467], [6.75969, 3.90606, 6.397283], [6.763105, 2.343689, 8.530099], [6.760635, 3.906606, 10.656891], [5.408344, 4.692169, 0.004883], [5.408344, 6.249661, 2.133664], [5.408344, 4.690203, 4.264467], [5.408344, 6.24945, 6.397283], [5.408344, 4.690203, 8.530099], [5.408344, 6.249661, 10.660902], [4.055135, 7.007002, 0.004883], [4.053398, 8.58751, 2.162944], [4.056276, 7.022985, 4.271494], [4.058151, 8.590254, 6.397283], [4.056276, 7.022985, 8.523072], [4.053398, 8.58751, 10.631622]]}}, {"cell": "close-packed stack, pure, with no fault", "k_mesh": [17, 17, 6], "energy_eV": -141376.86864928063, "stress_GPa": [[-0.0061, -0.0, -0.0], [-0.0, -0.0061, 0.0], [-0.0, 0.0, -0.0593]], "total_site_moment_bohr_magnetons": 0.0, "start_made_by": "the ideal lattice", "start_angstrom": {"symbols": ["Ru", "Ru", "Ru", "Ru", "Ru", "Ru", "Ru", "Ru", "Ru", "Ru", "Ru", "Ru", "Ru", "Ru", "Ru", "Ru", "Ru", "Ru", "Ru", "Ru", "Ru", "Ru", "Ru", "Ru"], "cell": [[5.408, 0.0, 0.0], [2.704, 4.683465, 0.0], [0.0, 0.0, 12.786]], "positions": [[0.0, 0.0, 0.0], [6.76, 3.902888, 2.131], [1.352, 2.341733, 0.0], [5.408, 1.561155, 2.131], [2.704, 0.0, 0.0], [4.056, 3.902888, 2.131], [4.056, 2.341733, 0.0], [2.704, 1.561155, 2.131], [0.0, 0.0, 4.262], [6.76, 3.902888, 6.393], [1.352, 2.341733, 4.262], [5.408, 1.561155, 6.393], [2.704, 0.0, 4.262], [4.056, 3.902888, 6.393], [4.056, 2.341733, 4.262], [2.704, 1.561155, 6.393], [0.0, 0.0, 8.524], [6.76, 3.902888, 10.655], [1.352, 2.341733, 8.524], [5.408, 1.561155, 10.655], [2.704, 0.0, 8.524], [4.056, 3.902888, 10.655], [4.056, 2.341733, 8.524], [2.704, 1.561155, 10.655]]}, "relaxed_by_dft_angstrom": {"symbols": ["Ru", "Ru", "Ru", "Ru", "Ru", "Ru", "Ru", "Ru", "Ru", "Ru", "Ru", "Ru", "Ru", "Ru", "Ru", "Ru", "Ru", "Ru", "Ru", "Ru", "Ru", "Ru", "Ru", "Ru"], "cell": [[5.408, 0.0, 0.0], [2.704, 4.683465, 0.0], [0.0, 0.0, 12.786]], "positions": [[-0.0, 0.0, -0.0], [6.76, 3.902888, 2.131], [1.352, 2.341733, -0.0], [5.408, 1.561155, 2.131], [2.704, 0.0, -0.0], [4.056, 3.902888, 2.131], [4.056, 2.341733, -0.0], [2.704, 1.561155, 2.131], [-0.0, 0.0, 4.262], [6.76, 3.902888, 6.393], [1.352, 2.341733, 4.262], [5.408, 1.561155, 6.393], [2.704, 0.0, 4.262], [4.056, 3.902888, 6.393], [4.056, 2.341733, 4.262], [2.704, 1.561155, 6.393], [-0.0, 0.0, 8.524], [6.76, 3.902888, 10.655], [1.352, 2.341733, 8.524], [5.408, 1.561155, 10.655], [2.704, 0.0, 8.524], [4.056, 3.902888, 10.655], [4.056, 2.341733, 8.524], [2.704, 1.561155, 10.655]]}}, {"cell": "close-packed stack, pure, with a fault", "k_mesh": [17, 17, 6], "energy_eV": -141375.7587891387, "stress_GPa": [[0.8181, -0.0008, 0.0001], [-0.0008, 0.8171, -0.0001], [0.0001, -0.0001, -4.6224]], "total_site_moment_bohr_magnetons": 0.0, "start_made_by": "the ideal lattice", "start_angstrom": {"symbols": ["Ru", "Ru", "Ru", "Ru", "Ru", "Ru", "Ru", "Ru", "Ru", "Ru", "Ru", "Ru", "Ru", "Ru", "Ru", "Ru", "Ru", "Ru", "Ru", "Ru", "Ru", "Ru", "Ru", "Ru"], "cell": [[5.408, 0.0, 0.0], [2.704, 4.683465, 0.0], [-1.352, 0.780578, 12.786]], "positions": [[0.0, 0.0, 0.0], [6.76, 3.902888, 2.131], [1.352, 2.341733, 0.0], [5.408, 1.561155, 2.131], [2.704, 0.0, 0.0], [4.056, 3.902888, 2.131], [4.056, 2.341733, 0.0], [2.704, 1.561155, 2.131], [2.704, 4.683465, 4.262], [1.352, 3.902888, 6.393], [1.352, 2.341733, 4.262], [0.0, 1.561155, 6.393], [5.408, 4.683465, 4.262], [4.056, 3.902888, 6.393], [4.056, 2.341733, 4.262], [2.704, 1.561155, 6.393], [2.704, 4.683465, 8.524], [1.352, 3.902888, 10.655], [1.352, 2.341733, 8.524], [0.0, 1.561155, 10.655], [5.408, 4.683465, 8.524], [4.056, 3.902888, 10.655], [4.056, 2.341733, 8.524], [2.704, 1.561155, 10.655]]}, "relaxed_by_dft_angstrom": {"symbols": ["Ru", "Ru", "Ru", "Ru", "Ru", "Ru", "Ru", "Ru", "Ru", "Ru", "Ru", "Ru", "Ru", "Ru", "Ru", "Ru", "Ru", "Ru", "Ru", "Ru", "Ru", "Ru", "Ru", "Ru"], "cell": [[5.408, 0.0, 0.0], [2.704, 4.683465, 0.0], [-1.352, 0.780578, 12.786]], "positions": [[3.4e-05, -2e-05, 0.042559], [6.760016, 3.902878, 2.158645], [1.352034, 2.341713, 0.042559], [5.408016, 1.561146, 2.158645], [2.704034, -2e-05, 0.042559], [4.056016, 3.902878, 2.158645], [4.056034, 2.341713, 0.042559], [2.704016, 1.561146, 2.158645], [2.704011, 4.683459, 4.260442], [1.351989, 3.902894, 6.394558], [1.352011, 2.341726, 4.260442], [-1.1e-05, 1.561162, 6.394558], [5.408011, 4.683459, 4.260442], [4.055989, 3.902894, 6.394558], [4.056011, 2.341726, 4.260442], [2.703989, 1.561162, 6.394558], [2.703984, 4.683475, 8.496355], [1.351966, 3.902908, 10.612441], [1.351984, 2.341742, 8.496355], [-3.4e-05, 1.561175, 10.612441], [5.407984, 4.683475, 8.496355], [4.055966, 3.902908, 10.612441], [4.055984, 2.341742, 8.496355], [2.703966, 1.561175, 10.612441]]}}, {"cell": "close-packed stack, one Al, with no fault", "k_mesh": [17, 17, 6], "energy_eV": -136027.09958342472, "stress_GPa": [[0.3103, -0.0, -0.0], [-0.0, 0.3103, -0.0], [-0.0, -0.0, -0.6665]], "total_site_moment_bohr_magnetons": 0.0, "start_made_by": "the ideal lattice", "start_angstrom": {"symbols": ["Al", "Ru", "Ru", "Ru", "Ru", "Ru", "Ru", "Ru", "Ru", "Ru", "Ru", "Ru", "Ru", "Ru", "Ru", "Ru", "Ru", "Ru", "Ru", "Ru", "Ru", "Ru", "Ru", "Ru"], "cell": [[5.412, 0.0, 0.0], [2.706, 4.686929, 0.0], [0.0, 0.0, 12.795]], "positions": [[0.0, 0.0, 0.0], [6.765, 3.905775, 2.1325], [1.353, 2.343465, 0.0], [5.412, 1.56231, 2.1325], [2.706, 0.0, 0.0], [4.059, 3.905775, 2.1325], [4.059, 2.343465, 0.0], [2.706, 1.56231, 2.1325], [0.0, 0.0, 4.265], [6.765, 3.905775, 6.3975], [1.353, 2.343465, 4.265], [5.412, 1.56231, 6.3975], [2.706, 0.0, 4.265], [4.059, 3.905775, 6.3975], [4.059, 2.343465, 4.265], [2.706, 1.56231, 6.3975], [0.0, 0.0, 8.53], [6.765, 3.905775, 10.6625], [1.353, 2.343465, 8.53], [5.412, 1.56231, 10.6625], [2.706, 0.0, 8.53], [4.059, 3.905775, 10.6625], [4.059, 2.343465, 8.53], [2.706, 1.56231, 10.6625]]}, "relaxed_by_dft_angstrom": {"symbols": ["Al", "Ru", "Ru", "Ru", "Ru", "Ru", "Ru", "Ru", "Ru", "Ru", "Ru", "Ru", "Ru", "Ru", "Ru", "Ru", "Ru", "Ru", "Ru", "Ru", "Ru", "Ru", "Ru", "Ru"], "cell": [[5.412, 0.0, 0.0], [2.706, 4.686929, 0.0], [0.0, 0.0, 12.795]], "positions": [[-0.0, 0.0, -0.0], [6.765516, 3.906073, 2.158998], [1.369613, 2.333873, -0.0], [5.412, 1.561714, 2.158998], [2.706, 0.019184, -0.0], [4.058484, 3.906073, 2.158998], [4.042387, 2.333873, -0.0], [2.706, 1.56231, 2.116554], [-0.0, 0.0, 4.262508], [6.770429, 3.908909, 6.3975], [1.360763, 2.338983, 4.271196], [5.412, 1.556041, 6.3975], [2.706, 0.008964, 4.271196], [4.053571, 3.908909, 6.3975], [4.051237, 2.338983, 4.271196], [2.706, 1.56231, 6.3975], [-0.0, 0.0, 8.532492], [6.765516, 3.906073, 10.636002], [1.360763, 2.338983, 8.523804], [5.412, 1.561714, 10.636002], [2.706, 0.008964, 8.523804], [4.058484, 3.906073, 10.636002], [4.051237, 2.338983, 8.523804], [2.706, 1.56231, 10.678446]]}}, {"cell": "close-packed stack, one Al in layer 1 from a fault", "k_mesh": [17, 17, 6], "energy_eV": -136026.3288842085, "stress_GPa": [[0.7355, 0.0273, 0.0314], [0.0273, 0.7671, -0.0181], [0.0314, -0.0181, -4.6111]], "total_site_moment_bohr_magnetons": 0.0, "start_made_by": "the ideal lattice", "start_angstrom": {"symbols": ["Al", "Ru", "Ru", "Ru", "Ru", "Ru", "Ru", "Ru", "Ru", "Ru", "Ru", "Ru", "Ru", "Ru", "Ru", "Ru", "Ru", "Ru", "Ru", "Ru", "Ru", "Ru", "Ru", "Ru"], "cell": [[5.412, 0.0, 0.0], [2.706, 4.686929, 0.0], [-1.353, 0.781155, 12.795]], "positions": [[0.0, 0.0, 0.0], [6.765, 3.905775, 2.1325], [1.353, 2.343465, 0.0], [5.412, 1.56231, 2.1325], [2.706, 0.0, 0.0], [4.059, 3.905775, 2.1325], [4.059, 2.343465, 0.0], [2.706, 1.56231, 2.1325], [2.706, 4.686929, 4.265], [1.353, 3.905775, 6.3975], [1.353, 2.343465, 4.265], [-0.0, 1.56231, 6.3975], [5.412, 4.686929, 4.265], [4.059, 3.905775, 6.3975], [4.059, 2.343465, 4.265], [2.706, 1.56231, 6.3975], [2.706, 4.686929, 8.53], [1.353, 3.905775, 10.6625], [1.353, 2.343465, 8.53], [-0.0, 1.56231, 10.6625], [5.412, 4.686929, 8.53], [4.059, 3.905775, 10.6625], [4.059, 2.343465, 8.53], [2.706, 1.56231, 10.6625]]}, "relaxed_by_dft_angstrom": {"symbols": ["Al", "Ru", "Ru", "Ru", "Ru", "Ru", "Ru", "Ru", "Ru", "Ru", "Ru", "Ru", "Ru", "Ru", "Ru", "Ru", "Ru", "Ru", "Ru", "Ru", "Ru", "Ru", "Ru", "Ru"], "cell": [[5.412, 0.0, 0.0], [2.706, 4.686929, 0.0], [-1.353, 0.781155, 12.795]], "positions": [[-0.007199, 0.004157, -0.025945], [6.774526, 3.911801, 2.183311], [1.336532, 2.352973, 0.044579], [5.411544, 1.551047, 2.183311], [2.699468, -0.02684, 0.044757], [4.048747, 3.911694, 2.18465], [4.078979, 2.362542, 0.044757], [2.707986, 1.561163, 2.134693], [2.707399, 4.686122, 4.272562], [1.354634, 3.908618, 6.405576], [1.354879, 2.34238, 4.276363], [-0.001646, 1.559473, 6.405576], [5.411517, 4.687745, 4.270364], [4.059529, 3.905469, 6.413982], [4.058052, 2.343475, 4.270364], [2.709265, 1.560425, 6.375568], [2.707, 4.686352, 8.493152], [1.348313, 3.861433, 10.602561], [1.352819, 2.34357, 8.51183], [0.036058, 1.588541, 10.602561], [5.413022, 4.689229, 8.503063], [4.070104, 3.899364, 10.653753], [4.05752, 2.341431, 8.503063], [2.666951, 1.584855, 10.595547]]}}, {"cell": "close-packed stack, one Al in layer 2 from a fault", "k_mesh": [17, 17, 6], "energy_eV": -136026.26233785023, "stress_GPa": [[1.1782, -0.0719, -0.0594], [-0.0719, 1.0952, 0.0343], [-0.0594, 0.0343, -4.906]], "total_site_moment_bohr_magnetons": 0.0, "start_made_by": "the ideal lattice", "start_angstrom": {"symbols": ["Ru", "Al", "Ru", "Ru", "Ru", "Ru", "Ru", "Ru", "Ru", "Ru", "Ru", "Ru", "Ru", "Ru", "Ru", "Ru", "Ru", "Ru", "Ru", "Ru", "Ru", "Ru", "Ru", "Ru"], "cell": [[5.412, 0.0, 0.0], [2.706, 4.686929, 0.0], [-1.353, 0.781155, 12.795]], "positions": [[0.0, 0.0, 0.0], [6.765, 3.905775, 2.1325], [1.353, 2.343465, 0.0], [5.412, 1.56231, 2.1325], [2.706, 0.0, 0.0], [4.059, 3.905775, 2.1325], [4.059, 2.343465, 0.0], [2.706, 1.56231, 2.1325], [2.706, 4.686929, 4.265], [1.353, 3.905775, 6.3975], [1.353, 2.343465, 4.265], [-0.0, 1.56231, 6.3975], [5.412, 4.686929, 4.265], [4.059, 3.905775, 6.3975], [4.059, 2.343465, 4.265], [2.706, 1.56231, 6.3975], [2.706, 4.686929, 8.53], [1.353, 3.905775, 10.6625], [1.353, 2.343465, 8.53], [-0.0, 1.56231, 10.6625], [5.412, 4.686929, 8.53], [4.059, 3.905775, 10.6625], [4.059, 2.343465, 8.53], [2.706, 1.56231, 10.6625]]}, "relaxed_by_dft_angstrom": {"symbols": ["Ru", "Al", "Ru", "Ru", "Ru", "Ru", "Ru", "Ru", "Ru", "Ru", "Ru", "Ru", "Ru", "Ru", "Ru", "Ru", "Ru", "Ru", "Ru", "Ru", "Ru", "Ru", "Ru", "Ru"], "cell": [[5.412, 0.0, 0.0], [2.706, 4.686929, 0.0], [-1.353, 0.781155, 12.795]], "positions": [[0.03216, 0.026444, 0.003606], [6.765897, 3.905257, 2.12985], [1.346179, 2.302392, 0.003606], [5.391832, 1.573954, 2.162814], [2.66707, 0.022477, 0.000535], [4.060226, 3.88135, 2.16221], [4.066232, 2.33929, 0.063413], [2.727765, 1.573461, 2.16221], [2.707005, 4.687008, 4.289451], [1.354241, 3.905058, 6.374823], [1.353434, 2.342555, 4.289451], [-0.00681, 1.566242, 6.41213], [5.412191, 4.686819, 4.297879], [4.059969, 3.898366, 6.408917], [4.059475, 2.343191, 4.261343], [2.712901, 1.565175, 6.408917], [2.701906, 4.684635, 8.499507], [1.337421, 3.914769, 10.603665], [1.352941, 2.348158, 8.499507], [0.008632, 1.557327, 10.675816], [5.414535, 4.685466, 8.512323], [4.075751, 3.92544, 10.62232], [4.057704, 2.344213, 8.483387], [2.697345, 1.537971, 10.62232]]}}, {"cell": "close-packed stack, one Al in layer 3 from a fault", "k_mesh": [17, 17, 6], "energy_eV": -136026.03997861978, "stress_GPa": [[1.1341, -0.0139, 0.0448], [-0.0139, 1.118, -0.0259], [0.0448, -0.0259, -5.0369]], "total_site_moment_bohr_magnetons": 0.0, "start_made_by": "the ideal lattice", "start_angstrom": {"symbols": ["Ru", "Ru", "Ru", "Ru", "Ru", "Ru", "Ru", "Ru", "Al", "Ru", "Ru", "Ru", "Ru", "Ru", "Ru", "Ru", "Ru", "Ru", "Ru", "Ru", "Ru", "Ru", "Ru", "Ru"], "cell": [[5.412, 0.0, 0.0], [2.706, 4.686929, 0.0], [-1.353, 0.781155, 12.795]], "positions": [[0.0, 0.0, 0.0], [6.765, 3.905775, 2.1325], [1.353, 2.343465, 0.0], [5.412, 1.56231, 2.1325], [2.706, 0.0, 0.0], [4.059, 3.905775, 2.1325], [4.059, 2.343465, 0.0], [2.706, 1.56231, 2.1325], [2.706, 4.686929, 4.265], [1.353, 3.905775, 6.3975], [1.353, 2.343465, 4.265], [-0.0, 1.56231, 6.3975], [5.412, 4.686929, 4.265], [4.059, 3.905775, 6.3975], [4.059, 2.343465, 4.265], [2.706, 1.56231, 6.3975], [2.706, 4.686929, 8.53], [1.353, 3.905775, 10.6625], [1.353, 2.343465, 8.53], [-0.0, 1.56231, 10.6625], [5.412, 4.686929, 8.53], [4.059, 3.905775, 10.6625], [4.059, 2.343465, 8.53], [2.706, 1.56231, 10.6625]]}, "relaxed_by_dft_angstrom": {"symbols": ["Ru", "Ru", "Ru", "Ru", "Ru", "Ru", "Ru", "Ru", "Al", "Ru", "Ru", "Ru", "Ru", "Ru", "Ru", "Ru", "Ru", "Ru", "Ru", "Ru", "Ru", "Ru", "Ru", "Ru"], "cell": [[5.412, 0.0, 0.0], [2.706, 4.686929, 0.0], [-1.353, 0.781155, 12.795]], "positions": [[0.010352, -0.005976, 0.053824], [6.773151, 3.912558, 2.139886], [1.332453, 2.355328, 0.028688], [5.410201, 1.55186, 2.139886], [2.697339, -0.024806, 0.03157], [4.051856, 3.909899, 2.136949], [4.076152, 2.363369, 0.03157], [2.706509, 1.562016, 2.173924], [2.70583, 4.687028, 4.281265], [1.35254, 3.908308, 6.421332], [1.369186, 2.33412, 4.261569], [-0.002424, 1.561442, 6.421332], [5.411076, 4.705766, 4.260858], [4.058502, 3.906062, 6.42533], [4.042226, 2.334847, 4.260858], [2.707733, 1.561309, 6.383196], [2.704271, 4.687928, 8.498158], [1.343453, 3.873449, 10.624312], [1.361095, 2.338791, 8.506229], [0.023221, 1.586741, 10.624312], [5.413474, 4.696566, 8.505181], [4.070813, 3.898954, 10.63704], [4.051392, 2.33737, 8.505181], [2.6856, 1.574088, 10.597553]]}}], "run_times": ["r²SCAN lattice constants in the DFT code (2 atoms): 54 s on 16 vCPUs (Intel Xeon).", "r²SCAN equation of state in the DFT code (2 atoms): 19 s on 16 vCPUs (AMD EPYC).", "vibrations with the learned potential PET-OMat (96 atoms): 56 s on 16 vCPUs (AMD EPYC).", "search for sites, and vibrations, with the learned potential PET-OMat (96 atoms): 75 s on 16 vCPUs (AMD EPYC).", "r²SCAN relaxation, 4 runs (24 to 96 atoms): 39 to 425 s each on 16 vCPUs (AMD EPYC, Intel Xeon).", "r²SCAN relaxation, 4 runs (24 atoms): 171 to 835 s each on 60 vCPUs (AMD EPYC).", "search for states of lower symmetry with the learned potential PET-OMat (24 atoms): 21 s on 16 vCPUs (AMD EPYC)."]}